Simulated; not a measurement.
{"guest": "Sc", "face": "MnP-type RhSi(011)", "about": "Sc in place of Rh, from the face inwards. That bears on whether it gathers at the face of a growing film of RhSi, or is buried in it. The face was cut from the crystal with a = 5.57, b = 3.11, c = 6.39 Å, with Si outermost.", "method": "Plane-wave PAW DFT in VASP 6.6.1, with its usual datasets at 450 eV. rev-vdW-DF2 made the structures, from the proposals of the learned potential PET-MAD. RPBE, BEEF-vdW and r²SCAN+rVV10 are single points on those, with all lengths scaled to each one's own lattice. The face is an ideal one, in a small cell with no other defect, and energies are electronic unless they say otherwise. The slab is Rh32Si32, 9.8 Å thick with its lowest 20 atoms held, in a cell of 0.79 nm² by 23.6 Å. Its k-mesh is 3×3 for structures and 4×4 shifted for energies, which are extrapolated from a Gaussian smearing of 0.2 eV, and have a dipole correction. The slab's runs have no spin, and each state was tested for a magnet from one start in rev-vdW-DF2. Against rev-vdW-DF2's, lengths are +0.8% in RPBE, +0.5% in BEEF-vdW, -0.5% in r²SCAN+rVV10. The guest is counted from solid Sc, and the atom that it replaces from solid Rh, which needn't be in equilibrium with this compound.", "search": "One Rh atom was replaced in each of 3 of its planes. At each site, PET-MAD relaxed 32 starts up to 1.5 Å off the site, and DFT the lowest one or two that stayed within 2.4 Å of it and left the other atoms on theirs. Any structure in which whole planes of the film had slid was set aside, even if lower, since these values are for the unfaulted film. The guest may be lower between the atoms, on top of the face, or where a neighbour has filled the site, none of which is sought here, and nor is any barrier.", "known_errors": ["Our check against measurements, mostly quoted ones, had only lone atoms in pure metals, with no halogen and only two on a lattice site. It added the interstitials' zero-point energies. For the deepest H's energy against the enthalpy of solution in the bulk, in 14 cases (H), rev-vdW-DF2 was off by a mean 0.11 eV (24% of their mean size), and by 21% in the changes between them, which met our mark. The first figure is 42% in RPBE, 52% in BEEF-vdW and 23% in r²SCAN+rVV10. For the face's state against the deepest, beside the enthalpy of segregation, in 15 cases (C, S, Si and H), rev-vdW-DF2 was off by a mean 0.29 eV (23% of their mean size), and by 56% in the changes between them, which missed our mark. The first figure is 25% in RPBE, 25% in BEEF-vdW and 30% in r²SCAN+rVV10. Those on a lattice site were off by 0.70 eV (50%) and 0.75 eV (79%), against measurements that we had marked beforehand as weak.", "In random samples, the differences between a case's states and tops moved by a mean 0.01 eV (1% of their mean size) and at most 0.10 eV, in 174 cases, with two more k-points each way in rev-vdW-DF2. Lone atoms' formation energies then moved by a mean 0.01 eV (1% of their mean size) and at most 0.14 eV, in 171 cases. The Bader charges' grid wasn't tested.", "Our DFT code, a second code with its own datasets, differed on the energies between states and tops by a mean 0.02 eV (1% of their mean size) and at most 0.14 eV, in 122 cases, and in r²SCAN+rVV10 by a mean 0.02 eV (1% of their mean size) and at most 0.15 eV, in 122 cases. It didn't repeat the formation energies.", "On lattice sites, a larger slab moved those differences in rev-vdW-DF2 by a mean 0.11 eV (13% of their mean size) and at most 0.53 eV, in 18 cases, and the formation energies by a mean 0.09 eV (5% of their mean size) and at most 0.59 eV, in 20 cases.", "Between the atoms, a larger slab moved those differences in rev-vdW-DF2 by a mean 0.08 eV (4% of their mean size) and at most 0.37 eV, in 9 cases, and the formation energies by a mean 0.05 eV (4% of their mean size) and at most 0.20 eV, in 9 cases.", "With three times the starts, on the same potential, 1 of 119 states and 1 of 15 tops were new or over 0.05 eV lower."], "sites": [{"site_under_the_outermost_atoms_Å": 0.5, "the_guest_lies": "beside or over the vacancy, rather than in it", "formation_energy_eV": {"rev-vdW-DF2": 0.31, "RPBE": 0.56, "BEEF-vdW": 0.46, "r²SCAN+rVV10": 0.36, "range": "0.25 eV, 59% of their mean size", "signs": "agree"}, "energy_over_that_at_3.3_Å_eV": {"rev-vdW-DF2": -0.5, "RPBE": -0.41, "BEEF-vdW": -0.41, "r²SCAN+rVV10": -0.66, "range": "0.25 eV, 51% of their mean size", "signs": "agree"}, "in_rev-vdW-DF2": {"move_off_the_site_Å": 0.92, "height_over_the_clean_face's_outermost_atoms_Å": 0.34, "nearest_neighbours_Å": {"Si": [2.63, 2.68, 2.7, 2.8, 3.17], "Rh": [2.72, 3.05]}, "bader_charge_e": 1.41, "largest_move_of_a_film_atom_Å": 0.18, "it_and_its_neighbours_Å": "Sc 0.00 0.00 0.34; Si 0.88 -2.47 0.06; Si -2.52 -0.86 0.06; Si -0.28 1.97 -1.49; Rh 1.99 1.53 -0.70; Si 2.08 -0.78 -1.38; Rh -2.49 1.39 -0.76; Si -0.25 -1.52 -2.44"}}, {"site_under_the_outermost_atoms_Å": 0.8, "the_guest_lies": "beside or over the vacancy, rather than in it", "formation_energy_eV": {"rev-vdW-DF2": 0.57, "RPBE": 0.82, "BEEF-vdW": 0.76, "r²SCAN+rVV10": 0.62, "range": "0.25 eV, 36% of their mean size", "signs": "agree"}, "energy_over_that_at_3.3_Å_eV": {"rev-vdW-DF2": -0.25, "RPBE": -0.15, "BEEF-vdW": -0.12, "r²SCAN+rVV10": -0.4, "range": "0.28 eV, 122% of their mean size", "signs": "agree"}, "in_rev-vdW-DF2": {"move_off_the_site_Å": 1.24, "height_over_the_clean_face's_outermost_atoms_Å": 0.4, "nearest_neighbours_Å": {"Si": [2.65, 2.69, 2.72, 2.83], "Rh": [2.67, 2.98, 3.19]}, "bader_charge_e": 1.41, "largest_move_of_a_film_atom_Å": 0.23, "it_and_its_neighbours_Å": "Sc 0.00 0.00 0.40; Si -2.62 0.33 0.17; Rh 0.97 2.31 -0.53; Si -0.18 -2.67 0.16; Si 1.97 0.22 -1.47; Si -1.25 1.84 -1.35; Rh 2.00 -2.00 -0.55; Rh -2.36 -1.96 -0.49"}}, {"site_under_the_outermost_atoms_Å": 3.3, "the_guest_lies": "in the site", "formation_energy_eV": {"rev-vdW-DF2": 0.81, "RPBE": 0.97, "BEEF-vdW": 0.87, "r²SCAN+rVV10": 1.02, "range": "0.21 eV, 23% of their mean size", "signs": "agree"}, "in_rev-vdW-DF2": {"move_off_the_site_Å": 0.33, "height_over_the_clean_face's_outermost_atoms_Å": -3.08, "nearest_neighbours_Å": {"Si": [2.61, 2.63, 2.66, 2.67, 2.67, 2.72], "Rh": [2.69, 2.79, 2.83, 2.87, 3.03, 3.14]}, "bader_charge_e": 1.4, "largest_move_of_a_film_atom_Å": 0.39, "it_and_its_neighbours_Å": "Sc 0.00 0.00 -3.08; Si 0.08 2.51 -2.36; Si -2.23 -0.60 -4.34; Si 2.54 -0.64 -2.60; Si -0.94 -1.60 -1.16; Si 1.45 0.22 -5.31; Rh -0.93 0.81 -0.69; Si 1.20 -2.14 -4.25; Rh -2.12 1.75 -3.50; Rh -1.12 -2.57 -3.47; Rh 2.25 1.74 -3.41; Rh 1.32 -1.11 -0.58; Rh -0.88 0.65 -6.02"}}], "run_times": ["rev-vdW-DF2 single points on a crystal at several volumes in VASP, 3 runs (1 to 8 atoms): 361 to 872 s each on 16 vCPUs (AMD EPYC).", "RPBE single points on a crystal at several volumes in VASP, 3 runs (1 to 8 atoms): 28 to 295 s each on 16 vCPUs (AMD EPYC, Intel Xeon).", "BEEF-vdW single points on a crystal at several volumes in VASP, 3 runs (1 to 8 atoms): 242 to 846 s each on 16 vCPUs (AMD EPYC, Intel Xeon).", "r²SCAN+rVV10 single points on a crystal at several volumes in VASP, 3 runs (1 to 8 atoms): 82 to 819 s each on 16 vCPUs (AMD EPYC).", "a search with the learned potential PET-MAD, 4 runs (64 atoms): 43 to 64 s each on 16 vCPUs (AMD EPYC).", "rev-vdW-DF2 relaxation of a slab in VASP, with the learned potential PET-MAD choosing the steps, 6 runs (64 atoms): 739 to 1,764 s each on 16 vCPUs (AMD EPYC, Intel Xeon).", "rev-vdW-DF2 single point on a slab in VASP, with Bader's charges by critic2, 4 runs (64 atoms): 649 to 874 s each on 16 vCPUs (AMD EPYC, Intel Xeon).", "RPBE, BEEF-vdW and r²SCAN+rVV10 single points on a slab in VASP, 4 runs (64 atoms): 2,163 to 3,605 s each on 16 vCPUs (AMD EPYC, Intel Xeon).", "rev-vdW-DF2 test for spin in VASP, 4 runs (64 atoms): 1,634 to 7,012 s each on 16 vCPUs (AMD EPYC)."]}